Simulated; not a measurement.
{"step": "CH2NC(CH3)NC* + O* → CHNC(CH3)NC* + OH*", "face": "Ru(0001)", "about": "Part of a network of reactions for the thermal atomic layer deposition of Ru on itself. The slab was cut from the crystal at rev-vdW-DF2's lattice (a = 2.711, c = 4.276 Å), and is 6.4 Å thick, with its lowest 50% of atoms held. In rev-vdW-DF2's tests of this slab with Cl, CO and an adatom, a finer k-mesh than the energies' moved an energy of adsorption by up to 0.01 eV (0.5%), a wider cell (where the site was the same) by 0.01 eV (0.6%), and more held layers by 0.07 eV (3.3%), where the percentages are of those energies' mean size.", "method": "Plane-wave PAW DFT in our DFT code. rev-vdW-DF2 made the structures and vibrations, from starts that learned potentials proposed, and r²SCAN+rVV10, optB88-vdW and RPBE are single points on those structures. optB88-vdW is close kin to rev-vdW-DF2, so their agreement shows little, and RPBE has no dispersion, so it binds large fragments too weakly. A star marks what is adsorbed. Each fragment is alone in its cell on a clean face, where a film that grows is crowded and rough. Energies are electronic, with no zero-point energy unless they say so. The slab is Ru64, with its lowest 32 atoms held, in a cell of 1.02 nm² by 25 Å, with a dipole correction. Its k-mesh is 2×2 shifted for structures and 3×3 shifted for energies, which are extrapolated from a Gaussian smearing of 0.2 eV. Each energy had a search for lower electronic states. rev-vdW-DF2's also tested for a magnet, and the other methods have spin only where it found one. Wavenumbers are with the slab held still, so by the reduced mass the stretch of a bond to one of its atoms is too low, by up to about half where that atom is much the lighter. Reactants and products are each at their lowest found, and apart, from runs that aren't among those timed here. Atoms count as bonded within 1.22 times the sum of their covalent radii plus 0.1 Å, and hollows of different stacking aren't told apart.", "search": "The learned potential PET-MAD began 18 scans and 40 guesses with the bonds half made, and refined the lowest, which it also tried at 24 other places. Another learned potential climbed from 32 copies of the lowest tops. DFT tried 3 of the lowest paths, and a lower one may exist. Moves between sites and conformers are taken to be faster than the step. One calculator jumped between all these structures, which is the likely cause of any warning on its trajectory's energy.", "known_errors": ["Against 15 barriers of small molecules on Ru, Rh, Ir and NiAl, derived from measurements (three are those of functionals that match molecular beams, one of them RPBE), the mean absolute error was 0.41 eV (46% of the mean size) in rev-vdW-DF2, 0.50 (55%) in r²SCAN+rVV10, 0.35 (39%) in optB88-vdW and 0.16 (18%) in RPBE. On average rev-vdW-DF2 put the 7 from the gas 0.56 eV (77%) too low, the 5 splittings on the surface 0.29 eV (31%) too low and the 3 recombinations 0.28 eV (22%) too high. In rev-vdW-DF2, 29 differences between them of over 0.2 eV (0.87 on average) were 58% off, and 86% had the right sign. So rev-vdW-DF2 missed our pass mark (0.2 eV and 25%, with differences under 50% off and 85% right in sign). RPBE met it. Trends between faces are barely tested. No measured case had a halogen, a precursor or a large ligand, or was on Mo or a silicide.", "A random 162 steps were searched again on PET-MAD alone, about three times as hard and from another seed. In rev-vdW-DF2 its top was over 0.1 eV lower (about 14% of a typical barrier) in 24, and that much higher in 11. Only 10 of the lower ones were converged saddles that lead to the products, and those were at most 0.5 eV lower.", "As a test of the program alone, VASP made r²SCAN+rVV10 single points on the same structures for 1099 steps of smaller fragments without spin. Its barriers differed from our DFT code's by a mean 0.004 eV (0.6% of their mean size), and by at most 0.03."], "outcome": "The top is a saddle that was converged on DFT's forces, with a negative curvature along its mode. DFT relaxations from its two sides gave the structures before and after it. Those could stop at 0.05 eV/Å, so either may be a shelf and no true minimum.", "top_above_the_reactants_eV": {"rev-vdW-DF2": 1.3, "r²SCAN+rVV10": 1.45, "optB88-vdW": 1.34, "RPBE": 1.3, "range": "0.15 eV, 11% of their mean size (0.15 eV without RPBE)"}, "reaction_energy_eV": {"rev-vdW-DF2": 0.37, "r²SCAN+rVV10": 0.44, "optB88-vdW": 0.44, "RPBE": 0.42, "range": "0.07 eV, 17% of their mean size (0.07 eV without RPBE)", "signs": "agree"}, "rates": {"about": "By transition-state theory, at kT/h over the highest in free energy of the top and the two sides, with no tunnelling, diffusion or count of equivalent paths. Where two fragments meet, a constant is per site, and is to be multiplied by both coverages. The adsorbate's atoms vibrate harmonically on a rigid slab, with imaginary modes and those under 50 cm⁻¹ raised to that, which understates the entropy of what is loosely bound.", "°C": [200, 300, 400], "forward": {"rev-vdW-DF2_zero_point_change_to_the_top_eV": -0.16, "rev-vdW-DF2_prefactor_over_the_top_at_300_°C_per_s": "5.2e+12", "log10_rate_constant_per_s": {"rev-vdW-DF2": [0.5, 2.7, 4.2], "r²SCAN+rVV10": [-1.1, 1.4, 3.1], "optB88-vdW": [0.0, 2.3, 3.9], "RPBE": [0.5, 2.7, 4.2], "range": [1.6, 1.3, 1.1], "range_without_RPBE": [1.6, 1.3, 1.1]}}, "backward": {"rev-vdW-DF2_zero_point_change_to_the_top_eV": -0.11, "rev-vdW-DF2_prefactor_over_the_top_at_300_°C_per_s": "2.4e+12", "log10_rate_constant_per_s": {"rev-vdW-DF2": [3.7, 5.2, 6.3], "r²SCAN+rVV10": [2.7, 4.4, 5.6], "optB88-vdW": [3.9, 5.4, 6.4], "RPBE": [4.1, 5.6, 6.6], "range": [1.4, 1.2, 1.0], "range_without_RPBE": [1.2, 1.0, 0.8]}}}, "in_rev-vdW-DF2": {"apart": {"CH2NC(CH3)NC*": "C to 3 Ru; N to 1 Ru; C to 1 Ru", "O*": "O to 3 Ru", "CHNC(CH3)NC*": "C to 3 Ru; N to 1 Ru; C to 2 Ru", "OH*": "O to 3 Ru"}, "along_the_path": {"before": {"eV_against_the_top_on_the_structures_mesh": -0.97, "parting_C9–H11_Å": 1.1, "forming_H11–O12_Å": 2.39, "bonded": "C to 3 Ru; N to 1 Ru; C to 1 Ru; O to 3 Ru"}, "top": {"eV_against_the_top_on_the_structures_mesh": 0.0, "parting_C9–H11_Å": 1.38, "forming_H11–O12_Å": 1.26, "bonded": "C to 3 Ru; N to 1 Ru; C to 1 Ru; O to 2 Ru"}, "after": {"eV_against_the_top_on_the_structures_mesh": -0.78, "parting_C9–H11_Å": 4.28, "forming_H11–O12_Å": 0.97, "bonded": "C to 3 Ru; N to 2 Ru; C to 2 Ru; O to 3 Ru"}}, "at_the_top": {"bonds_to_the_slab_Å": {"C1–Ru(s)": [2.01, 2.06, 2.08], "N8–Ru(s)": [2.05], "C9–Ru(s)": [2.09], "O12–Ru(s)": [2.05, 2.06]}, "own_bonds_Å": {"C1–N2": 1.34, "N2–C3": 1.32, "C3–C4": 1.49, "C3–N8": 1.37, "N8–C9": 1.37, "C9–H11": 1.38}, "bader_charge_e": -1.44, "bader_charges_e": {"C1": 0.04, "N2": -1.12, "C3": 0.97, "C4": 0.03, "N8": -1.11, "C9": 0.14, "O12": -0.91}, "work_function_eV": {"clean": 5.3, "with_it": 4.69}, "d_band_centre_of_the_bonded_atoms_when_clean_eV": -1.46, "largest_move_of_a_slab_atom_Å": 0.13, "wavenumbers_cm-1": "1529i 67 143 145 184 221 266 277 306 318 421 440 466 483 534 586 630 673 708 845 970 1008 1036 1147 1193 1213 1270 1316 1355 1408 1426 1460 2937 2958 2998 3065", "structure_Å": "C1 0.00 0.00 1.32; N2 0.04 -0.22 2.64; C3 0.98 -1.07 3.02; C4 1.11 -1.54 4.43; H5 2.16 -1.53 4.76; H6 0.75 -2.57 4.53; H7 0.51 -0.89 5.08; N8 1.79 -1.56 2.03; C9 2.58 -2.68 2.06; H10 2.47 -3.34 2.93; H11 3.91 -2.34 1.93; O12 5.03 -1.87 1.57; Ru(s) -1.36 -0.89 0.07; Ru(s) 1.45 -0.90 0.12; Ru(s) 0.05 1.57 0.08; Ru(s) 2.74 -3.24 0.05; Ru(s) 5.48 -3.17 0.05; Ru(s) 4.18 -0.83 0.00"}}, "run_times": ["a search for a fragment's poses with the learned potential PET-MAD (75 atoms): 305 s on 16 vCPUs (AMD EPYC).", "a search for a step's saddles with the learned potential PET-MAD (76 atoms): 436 s on 16 vCPUs (AMD EPYC).", "rev-vdW-DF2 search for a saddle and its ends in our DFT code, with the learned potential PET-MAD choosing the steps (76 atoms): 888 s on 16 vCPUs (AMD EPYC).", "rev-vdW-DF2 relaxation of a slab in our DFT code (64 atoms): 29 s on 16 vCPUs (AMD EPYC).", "rev-vdW-DF2 single point on a slab in our DFT code, with a search for lower electronic states, 3 runs (64 to 76 atoms): 18 to 416 s each on 16 vCPUs (AMD EPYC).", "r²SCAN+rVV10 single point on a slab in our DFT code, with a search for lower electronic states, 2 runs (64 to 76 atoms): 115 to 142 s each on 16 vCPUs (AMD EPYC).", "optB88-vdW single point on a slab in our DFT code, with a search for lower electronic states, 2 runs (64 to 76 atoms): 35 to 46 s each on 16 vCPUs (AMD EPYC).", "RPBE single point on a slab in our DFT code, with a search for lower electronic states, 2 runs (64 to 76 atoms): 31 to 48 s each on 16 vCPUs (AMD EPYC).", "searches for saddles and their ends with a learned potential, and not DFT (76 atoms): 19 s on one shared H100.", "rev-vdW-DF2 force constants of an adsorbate by finite differences in our DFT code, 2 runs (76 atoms): 463 to 604 s each on 16 vCPUs (AMD EPYC)."]}